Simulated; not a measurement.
{"material": "amorphous SiO₂/largely crystalline HfO₂ with an oxide layer of 75% Ga and 25% Eu", "family": "dipole layers between amorphous silica and largely crystalline hafnia", "design": {"dopant": "Eu", "codopant": "Ga", "share": 75}, "added_cations_1e14_per_cm2": {"Eu": 1.81, "Ga": 5.44}, "method": "Learned potentials made this structure. NEP89 quenched the two films, and PET-MAD relaxed them, and then, with every mass set to 25 u, melted the middle of the stack at 5000 K, held it at 3200 K for 4.5 ps, cooled it to 1400 K in 9 ps and then to 100 K, and relaxed it. r²SCAN in VASP at 420 eV (PAW, Γ point, dipole correction) then relaxed it for up to 12 steps, towards 0.12 eV/Å. Atoms tagged 0 stayed where the potentials put them, and those tagged 2 moved as one body. A threshold shift is the vacuum step of a blank, which is the same stack with a layer of HfO₂, less this stack's. The learned potential is poor for open 4f shells, so it melted Y in place of Eu, and only the DFT relaxation tells the two apart. There Eu is trivalent, with its 4f electrons held in the core, so their levels are left out of the gap. Our DFT code has no PAW file of Eu, Gd or Yb with 4f in the core, so VASP calculated these cells. The undoped ones are our DFT code's.", "check_against_measurements": "This method missed its check: for six elements, differences between mean shifts were 0.32 V off, where 0.25 was allowed and predicting no change gives 0.44. That supports a large change's direction, and not its size. The other quantities are unchecked. No measured shift was compared for Eu. No measured shift was compared for Ga.", "limits": "There is no silicon channel, gate metal or fixed charge, and the layer was put at the interface by hand. The potentials have no explicit long-range electrostatics. PET-MAD's energies favour large dipoles more than r²SCAN's do, so it probably exaggerates differences between layers. The slab's free faces can set its gap. The melt's height is fixed by an assumed volume for each oxide, which the added thickness mostly repeats.", "note": "This is one small glass. Its step scatters from glass to glass by 0.6 to 1.2 V, depending on the layer, so only the mean of many is a prediction. A state's shares are of its weight inside VASP's PAW spheres, and another division would give other shares.", "zero_of_the_shifts": "The blank only adds HfO₂ to HfO₂, which should shift nothing, yet its vacuum step lies 0.26 ± 0.05 V from that of the stack with no layer, for an unknown cause. So the zero of these shifts is unsure by about that much, and those from the blank were mostly more negative than the measured ones. This layer's mean shift is negative from the blank and positive from the stack with no layer, so the calculation doesn't show which way it moves a threshold.", "threshold_shift_of_all_cells_V": {"mean": -0.096, "standard_error": 0.076, "cells": 128, "mean_from_the_stack_with_no_layer": 0.169}, "r2SCAN": {"vacuum_step_hafnia_less_silica_eV": -0.856, "slab_gap_eV": 3.714, "highest_filled_state_shares": {"Si": 0.0, "O": 0.93, "Hf": 0.07, "Ga": 0.0, "Eu": 0.0}, "lowest_empty_state_shares": {"Si": 0.02, "O": 0.37, "Hf": 0.2, "Ga": 0.27, "Eu": 0.14}, "threshold_shift_V": -0.939, "largest_force_left_eV_per_angstrom": 0.112, "dopants": {"Eu": {"effective_coordination_number": 4.86, "oxygen_bond_angstrom": 2.32, "share_of_its_oxygens_on_Si": 0.36, "share_of_its_oxygens_on_Hf": 0.36}, "Ga": {"effective_coordination_number": 4.29, "oxygen_bond_angstrom": 1.895, "share_of_its_oxygens_on_Si": 0.18, "share_of_its_oxygens_on_Hf": 0.73}}, "Si_O_Si_bridges": 44, "oxygens_on_one_Si": 8, "O_O_bonds": 0}, "structure_from_the_learned_potentials": {"cell_angstrom": [10.5, 10.5, 29.0], "elements": "Si O O Si O O Si O O O O O O O O O O O Si Si O Si O O O O Si Si O O Si O O Si Si O Si O Si Si O O O O Si Si O O O O O O O Si Si O O O Si Si Si O O Si O O O Si O O O Si O O O O Hf O O O O Hf O O O O Hf O O O O O O Hf O Hf O O Hf O O O O Hf Hf Hf Hf Hf O Hf Hf Hf Hf O Hf Hf Hf O Hf O O O O Hf O Hf O O O O O O O O O O Hf O O Hf O Hf O O O O Ga Ga O Eu O Ga O O Eu Ga O O Ga O Ga O O O", "tags": "00100110100011011001000010011011101100100111100001101101110010010111010111121121111211222212122221221222112121112122112211122111221212221122211211111111111111111111", "positions_angstrom": [[9.808, 4.388, 6.221], [6.827, 3.411, 8.015], [9.276, 6.482, 12.277], [0.954, 9.727, 6.668], [6.502, 7.398, 5.672], [4.851, 7.026, 10.184], [3.013, 4.52, 9.397], [2.878, 5.903, 8.577], [8.355, 7.609, 10.024], [0.759, 0.532, 5.683], [5.803, 4.938, 6.224], [9.678, 7.114, 7.676], [5.832, 2.925, 13.069], [4.666, 0.117, 17.791], [9.866, 4.404, 7.836], [2.851, 8.264, 9.386], [1.924, 2.172, 11.418], [4.779, 7.23, 7.51], [6.358, 0.833, 6.656], [8.913, 0.311, 11.445], [8.28, 4.0, 5.827], [10.03, 7.358, 6.113], [0.396, 3.266, 5.728], [7.738, 0.859, 7.555], [6.088, 4.899, 10.203], [0.888, 8.255, 5.987], [6.811, 3.658, 6.418], [9.446, 7.778, 11.187], [1.81, 10.106, 10.954], [4.859, 0.7, 7.372], [10.443, 4.036, 9.269], [2.502, 7.846, 12.091], [3.841, 9.083, 14.31], [3.263, 0.778, 7.807], [5.847, 3.573, 9.305], [3.49, 4.885, 10.915], [3.914, 7.117, 8.853], [10.159, 9.804, 7.69], [4.276, 8.144, 15.554], [6.037, 6.415, 6.868], [4.265, 3.652, 8.834], [0.049, 3.881, 12.379], [6.244, 2.442, 10.396], [1.552, 3.901, 9.252], [4.94, 5.668, 11.067], [0.844, 1.93, 6.533], [7.196, 6.24, 8.026], [6.655, 10.052, 5.675], [10.175, 5.834, 5.546], [4.001, 0.722, 12.102], [9.788, 5.19, 10.226], [2.39, 1.992, 7.096], [0.411, 7.941, 10.568], [2.859, 0.865, 10.999], [7.415, 8.677, 6.07], [9.024, 9.193, 12.025], [10.06, 2.709, 10.14], [3.294, 1.004, 9.416], [9.21, 0.554, 8.202], [8.287, 7.394, 8.445], [0.354, 2.458, 11.56], [6.299, 2.237, 5.812], [8.869, 8.301, 5.425], [1.956, 8.512, 10.728], [10.222, 1.77, 7.733], [8.008, 3.931, 11.963], [10.145, 1.119, 12.138], [6.922, 2.649, 11.875], [7.6, 8.695, 7.712], [8.987, 0.26, 9.814], [2.43, 9.941, 7.336], [9.348, 4.849, 11.761], [6.448, 2.503, 18.996], [4.522, 8.218, 18.988], [8.251, 4.865, 17.628], [6.35, 8.976, 23.563], [5.004, 4.608, 14.261], [1.429, 8.391, 19.063], [2.852, 8.978, 23.565], [9.551, 2.495, 18.785], [6.979, 7.428, 18.238], [10.18, 9.332, 18.257], [9.946, 4.594, 15.392], [4.597, 6.573, 21.561], [9.54, 9.206, 16.383], [2.767, 1.257, 15.328], [4.595, 2.575, 23.137], [9.849, 6.537, 23.522], [1.099, 9.298, 21.752], [2.849, 3.724, 23.575], [6.616, 4.778, 15.468], [6.346, 1.282, 23.508], [1.168, 5.99, 17.443], [2.849, 10.413, 22.032], [1.091, 1.327, 21.552], [6.351, 10.413, 22.035], [4.595, 1.322, 21.552], [1.301, 10.384, 17.389], [9.85, 10.417, 22.038], [9.85, 8.98, 23.57], [9.594, 7.517, 18.911], [4.6, 9.296, 21.746], [8.099, 1.326, 21.556], [4.601, 7.829, 23.142], [8.141, 1.344, 19.445], [6.06, 3.513, 17.22], [1.096, 2.575, 23.142], [1.352, 5.357, 15.645], [6.344, 3.724, 23.565], [0.969, 6.434, 19.358], [8.2, 6.089, 19.29], [9.848, 3.053, 16.957], [8.102, 7.829, 23.143], [7.79, 2.551, 16.54], [6.347, 5.164, 22.041], [2.848, 5.164, 22.048], [4.673, 6.288, 19.371], [1.337, 3.359, 16.685], [1.1, 7.831, 23.147], [9.847, 1.285, 23.513], [6.379, 5.382, 19.972], [3.059, 0.206, 19.842], [4.074, 2.821, 17.997], [9.849, 5.167, 22.048], [8.102, 6.575, 21.56], [2.912, 9.449, 18.226], [9.589, 10.41, 19.833], [6.283, 0.042, 19.895], [8.1, 4.049, 21.755], [8.103, 9.298, 21.75], [2.852, 5.605, 19.809], [2.849, 6.536, 23.518], [1.038, 7.047, 14.554], [2.845, 1.282, 23.503], [1.098, 4.051, 21.76], [6.352, 6.534, 23.513], [6.203, 9.314, 18.207], [5.666, 8.593, 16.323], [4.594, 4.046, 21.75], [8.097, 2.578, 23.142], [9.846, 3.726, 23.574], [4.63, 1.42, 19.381], [5.274, 5.445, 17.574], [1.095, 6.578, 21.564], [6.838, 0.26, 14.812], [4.779, 6.635, 15.144], [2.131, 8.469, 13.742], [1.112, 0.441, 15.596], [5.262, 5.701, 12.623], [4.85, 0.904, 14.105], [7.934, 7.034, 15.478], [3.102, 2.796, 16.316], [9.946, 1.352, 15.844], [9.93, 5.221, 19.931], [9.579, 8.296, 14.547], [8.074, 0.75, 15.983], [7.846, 0.04, 17.795], [7.634, 1.155, 12.017], [8.361, 5.316, 15.787], [4.954, 2.837, 15.595], [6.279, 6.741, 16.451], [0.857, 9.707, 14.247], [3.07, 8.189, 16.606], [3.078, 4.476, 15.005]]}, "structure_after_r2SCAN": {"cell_angstrom": [10.5, 10.5, 29.0], "elements": "Si O O Si O O Si O O O O O O O O O O O Si Si O Si O O O O Si Si O O Si O O Si Si O Si O Si Si O O O O Si Si O O O O O O O Si Si O O O Si Si Si O O Si O O O Si O O O Si O O O O Hf O O O O Hf O O O O Hf O O O O O O Hf O Hf O O Hf O O O O Hf Hf Hf Hf Hf O Hf Hf Hf Hf O Hf Hf Hf O Hf O O O O Hf O Hf O O O O O O O O O O Hf O O Hf O Hf O O O O Ga Ga O Eu O Ga O O Eu Ga O O Ga O Ga O O O", "tags": "00100110100011011001000010011011101100100111100001101101110010010111010111121121111211222212122221221222112121112122112211122111221212221122211211111111111111111111", "positions_angstrom": [[9.808, 4.388, 6.221], [6.827, 3.411, 8.015], [9.358, 6.463, 12.251], [0.954, 9.727, 6.668], [6.502, 7.398, 5.672], [4.857, 7.007, 10.175], [3.016, 4.518, 9.395], [2.878, 5.903, 8.577], [8.382, 7.59, 10.022], [0.759, 0.532, 5.683], [5.803, 4.938, 6.224], [9.678, 7.114, 7.676], [5.941, 2.874, 12.986], [5.001, -0.034, 17.638], [9.866, 4.404, 7.836], [2.876, 8.29, 9.33], [1.987, 2.143, 11.423], [4.779, 7.23, 7.51], [6.358, 0.833, 6.656], [8.98, 0.284, 11.434], [8.28, 4.0, 5.827], [10.03, 7.358, 6.113], [0.396, 3.266, 5.728], [7.738, 0.859, 7.555], [6.095, 4.876, 10.195], [0.888, 8.255, 5.987], [6.811, 3.658, 6.418], [9.503, 7.758, 11.152], [1.861, 10.08, 10.967], [4.859, 0.7, 7.372], [10.472, 4.01, 9.249], [2.632, 7.76, 11.972], [4.196, 8.884, 14.114], [3.263, 0.778, 7.807], [5.847, 3.561, 9.294], [3.495, 4.877, 10.912], [3.914, 7.117, 8.853], [10.159, 9.804, 7.69], [4.623, 8.001, 15.403], [6.037, 6.415, 6.868], [4.265, 3.652, 8.834], [0.126, 3.871, 12.356], [6.31, 2.413, 10.336], [1.574, 3.873, 9.215], [4.95, 5.652, 11.062], [0.844, 1.93, 6.533], [7.196, 6.24, 8.026], [6.655, 10.052, 5.675], [10.175, 5.834, 5.546], [4.112, 0.673, 12.025], [9.847, 5.177, 10.204], [2.39, 1.992, 7.096], [0.467, 7.921, 10.538], [2.916, 0.835, 10.994], [7.415, 8.677, 6.07], [9.115, 9.173, 11.986], [10.11, 2.688, 10.139], [3.299, 0.999, 9.405], [9.21, 0.554, 8.202], [8.287, 7.394, 8.445], [0.418, 2.437, 11.556], [6.299, 2.237, 5.812], [8.869, 8.301, 5.425], [2.009, 8.497, 10.694], [10.222, 1.77, 7.733], [8.089, 3.906, 11.906], [10.2, 1.102, 12.132], [7.016, 2.622, 11.794], [7.6, 8.695, 7.712], [9.02, 0.245, 9.805], [2.43, 9.941, 7.336], [9.426, 4.832, 11.737], [6.789, 2.316, 18.838], [4.855, 8.04, 18.798], [8.59, 4.698, 17.483], [6.715, 8.795, 23.37], [5.26, 4.49, 14.198], [1.8, 8.203, 18.898], [3.217, 8.798, 23.372], [9.868, 2.322, 18.647], [7.328, 7.29, 18.113], [10.555, 9.148, 18.132], [10.267, 4.427, 15.262], [4.961, 6.392, 21.367], [9.853, 9.076, 16.29], [3.094, 1.125, 15.238], [4.96, 2.395, 22.944], [10.213, 6.356, 23.328], [1.463, 9.117, 21.558], [3.213, 3.543, 23.381], [6.935, 4.59, 15.306], [6.711, 1.102, 23.314], [1.526, 5.849, 17.287], [3.214, 10.232, 21.838], [1.456, 1.147, 21.358], [6.715, 10.233, 21.841], [4.959, 1.142, 21.358], [1.642, 10.229, 17.283], [10.214, 10.236, 21.844], [10.215, 8.8, 23.376], [9.96, 7.34, 18.763], [4.964, 9.115, 21.552], [8.464, 1.146, 21.362], [4.965, 7.649, 22.948], [8.473, 1.158, 19.276], [6.415, 3.356, 17.099], [1.461, 2.394, 22.948], [1.649, 5.183, 15.51], [6.708, 3.543, 23.371], [1.325, 6.263, 19.201], [8.559, 5.934, 19.138], [10.16, 2.916, 16.842], [8.466, 7.649, 22.949], [8.124, 2.405, 16.382], [6.712, 4.983, 21.847], [3.212, 4.984, 21.854], [5.022, 6.125, 19.218], [1.639, 3.21, 16.586], [1.464, 7.651, 22.953], [10.211, 1.104, 23.319], [6.736, 5.216, 19.796], [3.416, 0.032, 19.683], [4.402, 2.691, 17.918], [10.213, 4.986, 21.855], [8.467, 6.395, 21.366], [3.26, 9.29, 18.085], [9.927, 10.232, 19.656], [6.632, -0.14, 19.73], [8.464, 3.869, 21.561], [8.467, 9.118, 21.556], [3.211, 5.436, 19.634], [3.214, 6.356, 23.324], [1.332, 6.876, 14.438], [3.209, 1.101, 23.309], [1.462, 3.87, 21.566], [6.716, 6.353, 23.319], [6.535, 9.168, 18.046], [6.008, 8.472, 16.164], [4.959, 3.866, 21.556], [8.462, 2.397, 22.948], [10.211, 3.546, 23.38], [4.973, 1.256, 19.225], [5.628, 5.28, 17.432], [1.459, 6.397, 21.37], [7.23, 0.086, 14.64], [5.103, 6.475, 15.077], [2.429, 8.299, 13.685], [1.448, 0.31, 15.501], [5.337, 5.651, 12.596], [5.146, 0.742, 14.001], [8.248, 6.86, 15.37], [3.421, 2.659, 16.252], [10.292, 1.225, 15.722], [10.28, 5.054, 19.75], [9.832, 8.187, 14.399], [8.439, 0.593, 15.843], [8.132, -0.097, 17.634], [7.686, 1.122, 11.964], [8.661, 5.12, 15.627], [5.267, 2.696, 15.532], [6.619, 6.602, 16.352], [1.184, 9.571, 14.162], [3.39, 8.107, 16.419], [3.368, 4.32, 14.912]]}, "run_times": ["melt and quench of 2 cells with the learned potential PET-MAD, 64 runs (164 atoms): 3,142 to 5,667 s each on 4 vCPUs (AMD EPYC).", "r²SCAN relaxation in VASP, 128 runs (164 atoms): 1,102 to 7,473 s each on 16 vCPUs (AMD EPYC, Intel Xeon).", "HSE06 single point in VASP, 4 runs (164 atoms): 1,458 to 1,995 s each on 16 vCPUs (AMD EPYC, Intel Xeon)."]}